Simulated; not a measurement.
{"formula": "Na2InAlS4", "space_group": "I-4", "property": "orbital make-up of the electronic states", "method": {"name": "r²SCAN+rVV10, with Löwdin's projections of the states", "program": "our DFT code", "known_error": "In our tests on 61 crystals, our DFT code and VASP agreed within 0.05 eV on a centre and 1 point on a share nine times in ten, but another choice of orbitals often changes a share by 10 to 60% of itself, and typically moves a centre by 0.1 eV, or by 0.3 for an early metal's d and 0.7 for a metal's p."}, "notes": ["Our DFT code projects the states on free atoms' orbitals, made orthogonal by Löwdin's method, and our own script averages over energy, so counts and shares are approximate.", "A shell's centre is the mean energy of the middle 80% of its filled states, over all its element's atoms, and its marks are the means around their 10% and 90% points. Its count includes its share of the bonds, so a formally empty shell has one too.", "Energies are from the valence-band top, and states are counted down to −17 eV. A shell may have gaps between its marks, so its centre is a mean and needn't be a level. Weight in a distant band can pull a mark far out, and the centre too.", "The shares of the highest filled and the lowest empty state are means over any states that are degenerate with them. Those within 0.3 eV can differ, since a flatter band nearby can outweigh that state.", "These states are calculated without spin–orbit coupling, which would split In 5p.", "The remaining notes are on the crystal's structure and ground state.", "The gap in r²SCAN+rVV10 is typically 20 to 30% too narrow, by our tests."], "caution": "Some of these results are doubtful; see the notes after them.", "structure": {"cell": {"a": 6.412, "c": 9.293}, "sites": [["Na", "2a", 0, 0, 0], ["Na", "2c", 0, 0.5, 0.25], ["In", "2b", 0, 0, 0.5], ["Al", "2d", 0, 0.5, 0.75], ["S", "8g", 0.1995, 0.266, 0.6326]], "relaxed_in": "r²SCAN+rVV10", "starting_structure": "a calculated one, made by putting other elements into a structure from the Materials Project or the Crystallography Open Database and relaxing it with the learned potential PET-OMat"}, "values": {"filled_shells": {"In 5s": {"electrons_per_atom": 0.9, "centre_eV": -5.75, "lower_mark_eV": -12.1, "upper_mark_eV": -3.1}, "In 5p": {"electrons_per_atom": 1.5, "centre_eV": null, "lower_mark_eV": null, "upper_mark_eV": -1.0}, "Al 3p": {"electrons_per_atom": 1.6, "centre_eV": null, "lower_mark_eV": null, "upper_mark_eV": -1.5}, "S 3p": {"electrons_per_atom": 4.9, "centre_eV": -1.48, "lower_mark_eV": -3.8, "upper_mark_eV": -0.3}}, "shares_within_0.3_eV_of_the_valence_band_top_percent": {"S 3p": 96, "In 5p": 1, "Al 3p": 1, "the rest": 3}, "shares_within_0.3_eV_of_the_conduction_band_bottom_percent": {"In 5s": 22, "S 3p": 20, "the rest": 57}, "shares_of_the_highest_filled_state_percent": {"S 3p": 98, "the rest": 2}, "shares_of_the_lowest_empty_state_percent": {"In 5s": 20, "S 3p": 15, "the rest": 65}}, "ground_state": {"method": "r²SCAN+rVV10", "program": "our DFT code", "energy_above_hull_meV_per_atom": 36, "magnetic_order": "none"}, "notes_on_the_results": {"notes": ["Part of In 5p lies far down, among the s bands, which pull its lower mark down to −11.6 eV, and can pull its centre too, which comes out at −4.78 eV, so neither is given as a value.", "Part of Al 3p lies far down, among the s bands, which pull its lower mark down to −11.6 eV, and can pull its centre too, which comes out at −5.63 eV, so neither is given as a value.", "The rest of the states lies in shells that aren't named, such as most elements' outer s, or in no orbital, as between the atoms. At the conduction-band bottom it is so large that the named shells are a poor description. Most metals' empty p shells aren't projected on, so their neighbours' counts and shares take in part of that weight."]}, "run_times": {"this_property": ["Our DFT code, r²SCAN+rVV10 single point with density of states (8 atoms, 6×6×6 k-mesh, 12×12×12 k-mesh for the density of states): 34 s on 16 vCPUs (Intel Xeon)."]}}